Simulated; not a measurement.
{"formula": "LaNiIrGe2", "space_group": "I-4m2", "property": "magnetocrystalline anisotropy and orbital moments", "method": {"name": "r²SCAN with spin–orbit coupling, in the projected form, by second variation, summed by tetrahedra", "program": "dft", "known_error": "On 20 ferromagnetic metals in our tests, given their measured structures and orders, it had the measured easy direction for 16 and the anisotropy constant within a factor of two for 10, but another order can reverse its sign. r²SCAN has no unique form for spins that can tilt. On 60 random magnets with small cells, in the DFT code but with smearing, older PAW data and coarser k-meshes, the spin–orbit part in its multicollinear form, which we trust less, differed from the projected form's by a median of 21%, and had the other sign for 6. In the projected form, second variation came within 10% of self-consistent runs for 56 of the 58 of those that had both."}, "notes": ["The anisotropy is for 0 K, and includes the dipolar energy. We haven't tested the orbital moments against measurements.", "The remaining notes are on the crystal's structure and ground state.", "r²SCAN can give a metal moments that are too large, or that the real one lacks, and can choose the wrong order."], "caution": "Some of these results are doubtful; see the notes after them.", "values": {"anisotropy_constant_MJ_per_m3": 0.034, "anisotropy_energy_meV_per_magnetic_atom": 0.019, "easy_axis": "c", "direction_is_clear_of_the_k_point_error": false, "spin_magnetisation_T": 0.11, "orbital_moments_μB": {"spins along c": {"La": 0.013, "Ni": 0.025, "Ir": 0.046, "Ge": 0.003}, "spins along a": {"La": 0.001, "Ni": 0.007, "Ir": 0.018, "Ge": 0.003}}}, "structure": {"cell": {"a": 4.155, "c": 10.544}, "sites": [["La", "2a", 0, 0, 0], ["Ni", "2c", 0, 0.5, 0.25], ["Ir", "2d", 0, 0.5, 0.75], ["Ge", "4e", 0, 0, 0.3714]], "relaxed_in": "r²SCAN", "starting_structure": "a calculated one from the Alexandria database"}, "ground_state": {"method": "r²SCAN", "program": "dft", "energy_above_hull_meV_per_atom": 83, "magnetic_order": "ferromagnetic"}, "notes_on_the_results": {"notes": ["Spin–orbit coupling is added to the collinear state by second variation. In r²SCAN the spin moments within atomic spheres are La 0.03, Ni 0.55, Ir 0.21 μB.", "The easy axis comes out as c. Spins at right angles to it, along a, cost 0.0192 meV per magnetic atom more, so K = 0.034 MJ/m³, to within about 0.045 from the k-points and how they are summed. K is too near its error, so which direction is easier isn't settled.", "In meV per magnetic atom, the energy along a less that along c is made of +0.072 from spin–orbit coupling in second variation with smearing, −0.052 from removing the smearing and −0.001 from the dipolar fields between the atoms (without a sample's shape). Half the change in each element's spin–orbit energy is La −0.034, Ni −0.235, Ir +0.214, Ge +0.092. That splits what two elements cause together equally between them, and would add up to the first part if second order were exact. The shares leave out what removing the smearing adds, so they are at best a rough guide to which element causes the anisotropy.", "Orbital moments are means over a site's atoms, projected on orthogonalised (Löwdin) atomic orbitals, in second variation, and positive where parallel to the atom's spin.", "The anisotropy field 2|K|/M would be 0.77 T and the hardness 1.87, but no field, magnetic hardness or energy product is given as a value, since K's sign isn't settled.", "The elements' parts nearly cancel, so second variation may be far off a self-consistent result.", "The dipolar part is summed over the spin density of the run without spin–orbit coupling. It leaves out each atom's field on itself, taking an atom to be all the points that lie nearest to it. With touching spheres as the atoms, it would be −0.0013 meV per magnetic atom, in place of −0.0012.", "In its projected form, r²SCAN sees the spin density only along the direction that is being tested, so a tilt of the spins away from that direction has no exchange field.", "By the DFT code's own check, second variation's spin–orbit part may be off even in sign, through terms of higher order in the coupling or too coarse a k-mesh.", "The finest k-mesh has 4,096 points. The directions' energies are summed on it by tetrahedra, which have no smearing but converge more slowly with the k-mesh. The density, the spin and orbital moments and the elements' shares have a Gaussian smearing of 0.1 eV. The PAW data and the cutoff, of 627 eV, are the defaults of the DFT code.", "The remaining notes are on the crystal's structure and ground state.", "The crystal lies 83 meV per atom above another structure of this formula, one built by analogy with a form of CeNiIrGe₂, in space group P4/nmm."]}, "run_times": {"this_property": ["r²SCAN single point (5 atoms, 512 k-points, spin-polarised): 34 s on 4 vCPUs (Intel Xeon).", "NumPy and SciPy, dipolar sum over the spin density: 4 s on 4 vCPUs (Intel Xeon).", "r²SCAN single point with force-theorem magnetic anisotropy, continued from the converged state, 2 runs (5 atoms, 512 k-points, spin-polarised): 75 s and 6.4 min (4,096-point k-mesh for the non-self-consistent bands) on 4 vCPUs (Intel Xeon).", "Together these used 33 vCPU-minutes."]}}